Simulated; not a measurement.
{"formula": "C7H8N2O2", "space_group": "P-1", "property": "relaxed structure and formation energy", "method": {"name": "r²SCAN+rVV10", "program": "dft", "known_error": "On molecular and organic crystals with hydrogen in our tests, none with a Hubbard U, it put 14 formation energies 0.1 eV per atom below their measured enthalpies, and made volumes 5% too small, on average. Its competing phases and elements may have used any of our builds. Put on one zero, their energies agreed within 0.13 meV per atom in nine of ten, but about one magnetic run in fifty ended in another state."}, "notes": ["The hull is built from a list of measured and predicted phases of these elements, in the same method. Most of those were relaxed by a learned potential and then loosely by DFT, which in a few left the potential's cell as it was.", "The formation energy leaves out zero-point energy, which matters with so much hydrogen, and in our tests those of compounds rich in N–H bonds lay 0.06 to 0.19 eV per atom below their measured enthalpies.", "The cohesive energy is relative to free atoms, and not to free molecules.", "An organic compound can lie far above the hull and still keep, since its bonds change only over high barriers.", "The groups are judged by their atoms' distances, and leave out bonds to metals.", "A label such as C1 counts that element's sites, in the structure's order.", "The formation energy is relative to graphite, H₂ molecules, O₂ molecules and N₂ molecules.", "Our list of phases has no other structure of this formula, so none was compared.", "In a crystal of molecules, the gap in r²SCAN+rVV10 was typically 35 to 45% narrower than by G₀W₀ in our tests."], "values": {"formation_energy_eV_per_atom": -0.176, "energy_above_hull_meV_per_atom": 284, "cohesive_energy_eV_per_atom": 4.8, "band_gap_eV": 2.57, "gap_is_direct": false, "least_direct_gap_eV": 2.91, "density_g_per_cm3": 1.46, "volume_Å3_per_atom": 9.08, "magnetic_order": "none", "covalent_groups_of_non_metals_per_formula_unit": {"C7H8N2O2": 1}, "dimensions_of_bonding": 0, "is_polar": false, "nearest_neighbours_Å": {"H–N": 1.04, "C–H": 1.08, "C–O": 1.24, "C–N": 1.29}, "neighbours": {"C1": "1 O at 1.36 Å and 2 C at 1.37 and 1.43 Å", "C2": "1 H at 1.09 Å, 1 N at 1.29 Å and 1 C at 1.43 Å (N–C–C 121°)", "C3 and C5": "1 H at 1.08 Å and 2 C at 1.36 to 1.42 Å (C–C–C 106 to 107°)", "C4": "1 H at 1.08 Å, 1 O at 1.36 Å and 1 C at 1.36 Å (O–C–C 110°)", "C6": "3 H (2 at 1.09 and 1 at 1.10 Å) and 1 C at 1.49 Å", "C7": "1 O at 1.24 Å, 1 N at 1.35 Å and 1 C at 1.49 Å", "H1, H2, H3, H4, H6, H7 and H8": "1 C at 1.08 to 1.10 Å", "H5": "1 N at 1.04 Å, facing 1 O at 1.82 Å (N–H···O 174°)", "O1": "2 C at 1.36 Å (107° apart)", "O2": "1 C at 1.24 Å", "N1": "1 C at 1.29 Å and 1 N at 1.36 Å (C–N–N 115°)", "N2": "1 H at 1.04 Å, 1 C at 1.35 Å and 1 N at 1.36 Å (C–N–N 121°)"}, "lowest_mixture_of_other_formulas": [{"formula": "NH3·H2O", "space_group": "Pbca", "share_of_atoms": 0.368, "formation_energy_eV_per_atom": -0.675}, {"formula": "C", "share_of_atoms": 0.342}, {"formula": "NH4CH2O2N", "space_group": "Ibam", "share_of_atoms": 0.289, "formation_energy_eV_per_atom": -0.731, "structure_is_from": "the Materials Project"}], "energy_above_that_mixture_meV_per_atom": 284}, "measured": ["Measured at 223 K: a = 4.462 Å, b = 9.275 Å, c = 10.541 Å, α = 112.07°, β = 98.14° and γ = 101.94° (Lv et al., Acta Crystallographica E, 2009; COD 2222969). The relaxed volume is 10.1% smaller. In the measured cell, the relaxed fractional coordinates put every atom but H within 0.24 Å of its measured place, and every H within 0.42 Å. A measured place of H is often rough, above all where it was found with X-rays, which hardly see H and put it too near the atom that it is bonded to.", "Measured: volume 10.10 Å³/atom (223 K, diffraction)."], "structure": {"cell": {"a": 4.289, "b": 9.057, "c": 10.174, "alpha": 111.86, "beta": 94.7, "gamma": 105.92}, "sites": [["C", "2i", 0.0643, 0.0741, 0.2888], ["C", "2i", 0.0698, 0.7953, 0.6438], ["C", "2i", 0.1834, 0.9754, 0.34], ["C", "2i", 0.1951, 0.8963, 0.1059], ["C", "2i", 0.2654, 0.8596, 0.2209], ["C", "2i", 0.3653, 0.5378, 0.8499], ["C", "2i", 0.4069, 0.5084, 0.6987], ["H", "2i", 0.0875, 0.7659, 0.5311], ["H", "2i", 0.2129, 0.9876, 0.4501], ["H", "2i", 0.1189, 0.5432, 0.864], ["H", "2i", 0.2166, 0.8467, -0.0059], ["H", "2i", 0.3466, 0.5901, 0.5374], ["H", "2i", 0.3668, 0.7638, 0.2234], ["H", "2i", 0.4537, 0.3413, 0.075], ["H", "2i", 0.4081, 0.4367, 0.8736], ["O", "2i", 0.0727, 0.0264, 0.1458], ["O", "2i", 0.4646, 0.5953, 0.3707], ["N", "2i", 0.1676, 0.7182, 0.7143], ["N", "2i", 0.3, 0.6002, 0.6383]], "relaxed_in": "r²SCAN+rVV10", "before_relaxation": {"source": "a measured one from the Crystallography Open Database", "space_group": "P-1", "cell": {"a": 4.462, "b": 9.275, "c": 10.541, "alpha": 112.07, "beta": 98.14, "gamma": 101.94}, "sites": [["C", "2i", 0.0534, 0.073, 0.2899], ["C", "2i", 0.082, 0.7983, 0.6469], ["C", "2i", 0.1756, 0.9781, 0.3396], ["C", "2i", 0.1908, 0.9017, 0.1166], ["C", "2i", 0.2615, 0.8666, 0.2251], ["C", "2i", 0.4137, 0.5433, 0.8433], ["C", "2i", 0.4377, 0.5156, 0.6969], ["H", "2i", 0.0936, 0.7687, 0.5535], ["H", "2i", 0.1993, 0.9842, 0.4307], ["H", "2i", 0.2037, 0.5469, 0.8519], ["H", "2i", 0.2253, 0.8478, 0.0282], ["H", "2i", 0.3263, 0.5901, 0.5546], ["H", "2i", 0.3504, 0.7849, 0.2268], ["H", "2i", 0.4378, 0.3557, 0.0911], ["H", "2i", 0.4596, 0.4564, 0.8635], ["O", "2i", 0.0605, 0.0274, 0.1511], ["O", "2i", 0.4426, 0.5865, 0.3715], ["N", "2i", 0.1873, 0.7225, 0.7138], ["N", "2i", 0.3192, 0.6059, 0.6398]]}}, "notes_on_the_results": {"notes": ["DFT reaches this structure both by itself and after a learned potential has taken the relaxation's first steps. No distortion of lower symmetry was looked for, except any that an order of spins or orbitals brings, so the crystal may be unstable against one.", "Its volume ends 10% smaller than in the measured structure from which it began. The calculation leaves out thermal and zero-point expansion.", "The strongest bonds, judged by their lengths, form separate C₇H₈O₂N₂ groups, and the shortest contact between those is H–O at 1.82 Å. Between atoms other than H it is O–O at 2.81 Å.", "No moments survive from a start with parallel spins.", "The band gap is indirect, from the zone-boundary point k = (0.5, 0, 0) to a point near k = (0.03, 0.19, 0.16). The least direct gap lies at a point near k = (0.47, 0.1, −0.37). Here k is in the reciprocal axes of the conventional cell."]}, "run_times": {"relaxation_and_ground_state": ["The learned potential PET-MAD, first guess at the structure, which DFT may not use (38 atoms): 29 s on 4 vCPUs (AMD EPYC).", "r²SCAN+rVV10 single point, 2 runs (38 atoms, spin-polarised): 11 s (30 k-points) and 12 s (36 k-points) on 16 vCPUs (AMD EPYC).", "r²SCAN+rVV10 relaxation, 5 runs (38 atoms): from 5 s (36 k-points, 2 steps) to 22 s (24 k-points, 12 steps) on 16 vCPUs (AMD EPYC), summing to 68 s.", "r²SCAN+rVV10 single point with band energies, 3 runs (38 atoms, 36 k-points): from 6 s (bands at 15 k-points) to 14 s (bands at 128 k-points) on 16 vCPUs (AMD EPYC), summing to 30 s.", "Together these used 34 vCPU-minutes."]}}